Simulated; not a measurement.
{"fragment": "CO", "formula": "CO", "covered_by": "CO*, 12 in the cell, or 11.2 a nm²", "face": "RuAl(100)", "about": "Part of a network of reactions for the thermal atomic layer deposition of RuAl on itself. The slab was cut from the crystal at rev-vdW-DF2's lattice (a = 2.993 Å), and is 8.8 Å thick, with its lowest 57% of atoms held and Al outermost. In rev-vdW-DF2 it had the lowest surface energy of 8 endings of 5 low-index faces that aren't polar, each in its smallest cell, at chemical potentials midway between those of the film's equilibria with its two neighbouring solids. In rev-vdW-DF2's tests of this slab with Cl, CO and an adatom, a finer k-mesh than the energies' moved an energy of adsorption by up to 0.02 eV (0.9%), a wider cell (where the site was the same) by 0.02 eV (0.9%), and more held layers by 0.02 eV (1.2%), where the percentages are of those energies' mean size.", "method": "Plane-wave PAW DFT in our DFT code. rev-vdW-DF2 made the structures and vibrations, from starts that learned potentials proposed, and r²SCAN+rVV10, optB88-vdW and RPBE are single points on those structures. optB88-vdW is close kin to rev-vdW-DF2, so their agreement shows little. RPBE has no dispersion, so it binds large fragments too weakly, to the slab and to each other. A star marks what is adsorbed. Energies are electronic, with no zero-point energy unless they say so. PET-MAD ran with D3 dispersion. The slab is Al48Ru36, with its lowest 48 atoms held, in a cell of 1.07 nm² by 27.5 Å, with a dipole correction. Its k-mesh is 2×2 shifted for structures and 3×3 for energies, which are extrapolated from a Gaussian smearing of 0.2 eV. Each energy had a search for lower electronic states. rev-vdW-DF2's also tested for a magnet, and the other methods have spin only where it found one. In a bond or a structure the slab's atoms are marked (s) and the layer's (l), and z is from the slab's highest atom under the layer alone. Atoms count as bonded within 1.22 times the sum of their covalent radii plus 0.1 Å, and hollows of different stacking aren't told apart. Wavenumbers are with the slab held still, so by the reduced mass the stretch of a bond to one of its atoms is too low, by up to about half where that atom is much the lighter. The layer is held still too, so the stretch of a heavy atom's bond to one of its light atoms can be several times too low. The layer's copies are spectators, and whatever the equation names is added to them. Every structure has that same count, which stay whole on the slab but are arranged anew, and its energy is taken against the layer alone, as its own search arranged it, which needn't be the lowest way. What is added can squeeze the spectators into the rest of a small cell, which can cost more than on a wide face at this coverage. Only a metal atom that is added, bare or in a complex, may bond to spectators, and not if one of its ligands is their like. Any other bond to one counts as another species, and so as another step. Whether such a layer would form, or last at a process's temperature, isn't tested here.", "the_layer_alone_in_rev-vdW-DF2": {"copies_by_their_bonds": {"C to 1 Al": 12}}, "known_errors": ["Against 9 binding energies of H, O and small molecules on Ru, Rh and Ir, derived from measurements, the mean absolute error was 0.33 eV (29% of the mean size) in rev-vdW-DF2, 0.49 (43%) in r²SCAN+rVV10, 0.33 (29%) in optB88-vdW and 0.29 (25%) in RPBE. In rev-vdW-DF2, all of them were too strong. RPBE's error is mostly that of NH₃ and two alkanes, which it binds too weakly or not at all. In rev-vdW-DF2, 7 differences between them of over 0.2 eV (0.61 on average) were 25% off, and 100% had the right sign. So rev-vdW-DF2 missed our pass mark (0.2 eV and 25%, with differences under 50% off and 85% right in sign). Trends between faces are barely tested. No measured case had a halogen, a precursor or a large ligand, or was on Mo or a compound.", "That check is of clean faces. Among spectators only two values were checked, water's binding among O on Ru and CO's barrier to burning among O on Rh (with 0.44 of a layer, against the measured 0.5), and the mean absolute error was 0.18 eV (20% of the mean size) in rev-vdW-DF2, 0.33 (37%) in r²SCAN+rVV10, 0.18 (21%) in optB88-vdW and 0.27 (30%) in RPBE. These are too few for a pass.", "A lower arrangement may exist. A fragment that is no step's reactant has seldom had such a start.", "Of 161 random states and tops on covered faces, a search twice as long from another seed found one lower by over 0.1 eV for 29 (18%), by 1.12 eV at most, and only a higher one for 25. It found one for 1 of the 2 that had none.", "In 14 random cases with no spin in the narrower cells, VASP's r²SCAN+rVV10 gave the saddles' heights over their two ends within 0.008 eV of this program's on average (1.0% of their mean size), and 0.04 eV at worst."], "search": "The learned potential PET-MAD relaxed 68 starts, and then 32 changes to the lowest. One more had DFT's state on the clean face, held while the spectators settled. Some were set aside, as two spectators came within bonding distance (26 starts); a spectator rose out of contact with the slab (1 start). Another learned potential relaxed the lowest again. DFT relaxed 6 of the proposed structures.", "reaction": "CO(g) → CO*", "its_energy_eV": {"covered": {"rev-vdW-DF2": -0.07, "r²SCAN+rVV10": -0.08, "optB88-vdW": -0.12, "RPBE": 0.02, "range": "0.14 eV, of values near zero (0.05 eV without RPBE)", "signs": "too near zero to tell"}, "clean": {"rev-vdW-DF2": -0.86, "r²SCAN+rVV10": -0.86, "optB88-vdW": -0.88, "RPBE": -0.59}}, "rise_from_the_clean_face_eV": {"rev-vdW-DF2": 0.79, "r²SCAN+rVV10": 0.78, "optB88-vdW": 0.76, "RPBE": 0.61, "range": "0.18 eV, 24% of their mean size (0.03 eV without RPBE)", "signs": "agree"}, "in_rev-vdW-DF2": {"bonded": "it lies clear of the slab", "bonded_on_the_clean_face": "C to 1 Al", "bonds_to_the_slab_Å": "none, and the nearest contact is 6.15 Å", "own_bonds_Å": {"C1–O2": 1.13}, "bader_charge_e": 0.0, "bader_charges_e": {"C1": 1.14, "O2": -1.14}, "work_function_eV": {"the_layer_alone": 5.19, "with_it": 5.22}, "wavenumbers_cm-1": "12 20 25 44 52 2127", "to_the_nearest_spectators_Å": ["O2–O(l) 3.31", "C1–O(l) 3.34", "O2–O(l) 3.38"], "structure_Å": "C1 0.00 0.00 6.17; O2 0.95 -0.53 5.83; O(l) 1.29 -2.47 3.17; O(l) -1.21 -0.82 3.16; O(l) 2.96 0.02 3.17"}, "notes": ["CO* is bound differently on the clean face (C to 1 Al), so the two faces' values are of unlike states."], "run_times": ["a search for a fragment's layers with the learned potential PET-MAD (132 atoms): 3,800 s on 16 vCPUs (AMD EPYC).", "anneals by molecular dynamics, and relaxations with a learned potential, and not DFT (108 atoms): 190 s on one shared H100.", "relaxations with a learned potential, and not DFT, 2 runs (108 to 110 atoms): 2 to 3 s each on one shared H100.", "rev-vdW-DF2 relaxation of a slab in our DFT code, 10 runs (108 to 110 atoms): 61 to 451 s each on 16 vCPUs (AMD EPYC, Intel Xeon).", "rev-vdW-DF2 single point on a slab in our DFT code, with a search for lower electronic states, 4 runs (108 to 110 atoms): 46 to 345 s each on 16 vCPUs (AMD EPYC, Intel Xeon).", "a search for a fragment's poses with the learned potential PET-MAD (86 atoms): 110 s on 16 vCPUs (AMD EPYC).", "a search for a fragment's poses among spectators with the learned potential PET-MAD (110 atoms): 453 s on 16 vCPUs (Intel Xeon).", "a search for spectators' places around a held fragment with the learned potential PET-MAD (110 atoms): 161 s on 16 vCPUs (AMD EPYC).", "r²SCAN+rVV10 single point on a slab in our DFT code, with a search for lower electronic states, 2 runs (108 to 110 atoms): 197 to 240 s each on 16 vCPUs (Intel Xeon).", "optB88-vdW single point on a slab in our DFT code, with a search for lower electronic states, 2 runs (108 to 110 atoms): 39 to 95 s each on 16 vCPUs (AMD EPYC, Intel Xeon).", "RPBE single point on a slab in our DFT code, with a search for lower electronic states, 2 runs (108 to 110 atoms): 32 to 40 s each on 16 vCPUs (AMD EPYC).", "rev-vdW-DF2 force constants of an adsorbate by finite differences in our DFT code (110 atoms): 168 s on 16 vCPUs (AMD EPYC)."]}